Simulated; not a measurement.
{"formula": "MgSe", "space_group": "F-43m", "property": "point defect", "of": {"defect": "Sc on Mg's site"}, "method": {"name": "r²SCAN+rVV10 supercell at one k-point, searched from several starting structures in PBEsol, corrected for its size, and set against HSE06's band edges", "program": "VASP 6.6.1, with our DFT code for the band edges and the permittivity, and pydefect 0.10.1 for the correction"}, "notes": ["Charges from +1 to −3 were calculated, in a supercell of 54 atoms whose images lie 12.6 Å apart. There, at one mean-value k-point, away from Γ, VASP relaxed 20 defect structures with PBEsol, and then, with r²SCAN+rVV10, the best at each charge that the defect held. A relaxation stops, often at its first step in the second functional, once it is predicted to gain under 4 meV more in the first or 8 meV in the second, and that gain is counted. One that runs out of steps may have up to 50 meV left. The size correction (after Kumagai and Oba) uses a static permittivity of 6.6.", "Where Sc has a partly filled d or f shell, its levels are less sure, since r²SCAN misplaces such a shell.", "The remaining notes are on the crystal's structure and ground state.", "The gap in r²SCAN+rVV10 is typically 20 to 30% too narrow, by our tests."], "caution": "Some of these results are doubtful; see the notes after them.", "structure": {"cell": {"a": 5.928}, "sites": [["Mg", "4a", 0, 0, 0], ["Se", "4c", 0.25, 0.25, 0.25]], "relaxed_in": "r²SCAN+rVV10", "starting_structure": "a calculated one from the Open Quantum Materials Database"}, "values": {"host_band_gap_eV": 3.67, "stable_charges": [1, 0], "further_charges_may_be_stable": true, "transition_levels": [{"charges": "+1/0", "above_valence_band_eV": null, "below_conduction_band_eV": null}], "formation_energy_with_fermi_level_at_valence_band_top_eV": {"+1": -1.74, "0": null}, "formation_energy_with_fermi_level_in_mid_gap_eV": 0.09, "growth_for_these_energies": {"favours_the_defect": "most", "chemical_potentials_from_elements_at_0_K_eV": {"Sc": -0.84, "Mg": 0.0}, "in_equilibrium_with": ["elemental Mg", "solid Sc₅Se₆ from Alexandria"]}, "unpaired_electrons": {"+1": 0, "0": 1}}, "ground_state": {"method": "r²SCAN+rVV10", "program": "our DFT code", "energy_above_hull_meV_per_atom": 24, "magnetic_order": "none"}, "notes_on_the_results": {"notes": ["Aligned by the mean electrostatic potential, HSE06's valence-band top lies 0.34 eV below r²SCAN+rVV10's, and its conduction-band bottom 0.03 eV above r²SCAN+rVV10's, whose gap is 3.30 eV with the supercell's settings. Unless it is said below, a deep level stays put while those edges move, so its depth changes by that edge's shift.", "It isn't known whether the defect can turn negative.", "At a charge of +1, it has 4 Se at 2.56 Å, where Mg had 4 Se at 2.57 Å. At a charge of 0 the defect has the localised electron. 93% of its orbital is on one Sc. The Sc's 4 bonds to Se, of 2.56 Å, lengthen by 0.11 Å.", "The following capture's numbers are only for information, and aren't settled, since the energy of one of its two charges isn't. At a charge of 0 the defect can capture a hole from the valence-band top, which frees 2.57 eV. The atoms then move, by 2.2 amu^½ Å in mass-weighted distance, and give 0.46 eV to phonons, so the emission peaks at 2.11 eV. Of that relaxation, 0.15 eV is the correction for the cell's size, mostly for the ions' polarisation beyond it. The motion and its forces are only those within the cell. By the forces that set off that motion, the phonons' mean energy is 31 meV, and so the Huang–Rhys factor is 15. That makes the band 0.28 eV wide at half its height in the cold, and 0.39 eV at 300 K. The two states' parabolas cross 2.4 eV up, which is the classical barrier to capture without light. Any error in HSE06's gap passes into these energies.", "At a charge of 0 the electron settles deeply on Sc, whose empty d levels r²SCAN may put far too low, so that charge's energy and levels aren't settled.", "These numbers aren't settled, and are only for information. With the Fermi level at the valence-band top, the formation energy came out at 0.83 eV at a charge of 0. A localised carrier's energy is from an orbital of the distorted cell without it, and moves with its band edge from r²SCAN to HSE06. Counted from the valence-band top, the runs put the level (+1/0) at 2.57 eV.", "With the Fermi level at the valence-band top, the formation energy is 5.74 eV at a charge of −1 and 10.40 eV at −2. By these runs those charges are never stable, and in a larger cell the defect may not keep them.", "With the Fermi level less than 1.74 eV above the valence-band top its energy is below zero, so it would form until it had pushed the Fermi level back.", "Only the nearest neighbours are listed, so longer bonds may be left out. HSE06 often makes so wide a gap too narrow, by a few tenths of an eV or, in the widest, by over 2 eV, so levels may lie further from one edge or both than is given, and one just inside the true gap may be missed. The edges' error also passes into the formation energies of charged states, and of those with a shallow or localised carrier.", "The remaining notes are on the crystal's structure and ground state.", "The crystal lies 24 meV per atom above another structure of this formula, a measured one (COD 9008673) in space group Fm-3m."], "on_the_method": {"known_error": "Twenty donors' levels were 0.15 eV from measured ones on average, but the seven deeper than 0.1 eV were 0.4 off and the worst 1.4; formation energies were 0.5 eV off for Schottky and Frenkel pairs, nearly all in halides, and a like calculation of neutral oxygen vacancies was 0.8 eV off."}}, "run_times": {"this_property": ["Our DFT code, r²SCAN single point, 2 runs (2 atoms): 3 s (9×9×9 k-mesh) and 4 s (6×6×6 k-mesh) on 4 vCPUs (AMD EPYC).", "Our DFT code, r²SCAN single point with band energies, 2 runs (2 atoms, 6×6×6 k-mesh): 3 s (bands at 45 k-points) and 5 s (bands at 2 k-points) on 4 vCPUs (AMD EPYC).", "Our DFT code, HSE06 single point with band energies (2 atoms, 5×5×5 k-mesh, bands at 2 k-points): 7 s on 16 vCPUs (AMD EPYC).", "Our DFT code, r²SCAN single point with band energies (2 atoms, 7×7×7 k-mesh, bands at 4 k-points): 3 s on 4 vCPUs (Intel Xeon 6975P-C).", "Our DFT code, r²SCAN DFPT Γ-point phonons, permittivity and Born charges with their ground state (2 atoms, 6×6×6 k-mesh, further k-points of its own for the field's response): 8 s on 4 vCPUs (Intel Xeon Platinum 8488C).", "pydefect, finite-size charge corrections, 28 runs: 2 to 5 s each on 4 vCPUs (AMD EPYC), summing to 73 s.", "Its runs, timed or not, include those on the perfect crystal, and any on an element, but not those behind its hull of competing phases."]}}